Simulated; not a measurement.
{"formula": "Sc2TaRu3", "space_group": "P4/mmm", "property": "electric field gradients and quadrupole couplings", "method": {"name": "r²SCAN", "program": "dft", "known_error": "In our tests on 74 crystals, 83 quadrupole couplings of various elements lay typically 10% from the measured ones, and within 25% four times in five, though small ones can be far off."}, "notes": ["The gradients are for atoms at rest. Vzz is the tensor's principal value of largest size. A coupling is the size of eQVzz/h, for the isotope's tabulated quadrupole moment Q (Stone, IAEA, INDC(NDS)-0833, 2021). A site's number counts its element's sites in the structure's order.", "Spin–orbit coupling is left out, which can move the gradients at and beside Ta. In our tests it moved some heavy elements' by next to nothing, and Bi's in Bi₂Se₃ by over half."], "caution": "Some of these results are doubtful; see the notes after them.", "structure": {"cell": {"a": 3.17, "c": 9.624}, "sites": [["Sc", "2g", 0, 0, 0.3371], ["Ta", "1a", 0, 0, 0], ["Ru", "1d", 0.5, 0.5, 0.5], ["Ru", "2h", 0.5, 0.5, 0.1561]], "relaxed_in": "r²SCAN", "starting_structure": "a calculated one from the Open Quantum Materials Database"}, "values": {"sites": {"Sc": {"Vzz_1e21_V_per_m2": 0.01}, "Ta": {"Vzz_1e21_V_per_m2": 1.35, "asymmetry": 0.0, "isotope": "181Ta", "quadrupole_coupling_size_MHz": 103, "highest_NQR_line_MHz": 22.1}, "Ru1": {"Vzz_1e21_V_per_m2": 1.14, "asymmetry": 0.0, "isotope": "101Ru", "quadrupole_coupling_size_MHz": 12.6, "highest_NQR_line_MHz": 3.79}, "Ru2": {"Vzz_1e21_V_per_m2": -1.72, "asymmetry": 0.0, "isotope": "101Ru", "quadrupole_coupling_size_MHz": 19.2, "highest_NQR_line_MHz": 5.75}}}, "ground_state": {"method": "r²SCAN", "program": "dft", "energy_above_hull_meV_per_atom": 20, "magnetic_order": "none"}, "notes_on_the_results": {"notes": ["At Sc, a coarser mesh of k-points changes the gradient by 137%.", "At Ta, Ru1 and Ru2, a coarser mesh of k-points may change the gradient by up to a quarter, or by 0.04 × 10²¹ V/m² where it is small.", "At Sc the asymmetry comes out as 0.00, with Vzz along c, and 45Sc's coupling and highest NQR line as 0.056 and 0.012 MHz. Only Vzz is given as a value, and it shows only that the gradient is near zero, since in a metal so small a one may be mostly the k-mesh's noise.", "The remaining notes are on the crystal's structure and ground state.", "The crystal lies 20 meV per atom above another structure of this formula, one built by analogy with a form of Sc₂VRu₃, in space group Cmmm."]}, "run_times": {"this_property": ["r²SCAN single point with electric field gradients (6 atoms, 3,888 k-points): 14 s on 16 vCPUs (Intel Xeon).", "r²SCAN single point with electric field gradients (6 atoms, 1,960 k-points): 30 s on 4 vCPUs (Intel Xeon).", "Together these used 5.7 vCPU-minutes."]}}